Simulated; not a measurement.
{"reaction": "[SnCl(OH)₃(H₂O)₂] + 2 H⁺ + 2 e⁻ ⇌ [SnCl(OH)(H₂O)₂] + 2 H₂O", "what": "Reduction of Sn(IV) with 1 × chloride, at a net charge of 0, to Sn(II), with a proton for each electron", "ligand": {"name": "chloride", "as_a_neutral_molecule": "HCl", "SMILES_without_its_movable_protons,_and_with_its_donors_numbered": "[Cl-:1]"}, "about": "An equilibrium in water at 25 °C and infinite dilution, of the sort that decides what wet etches, cleans and polishes dissolve and keep in solution. A complex here has one central atom, and is given in its lowest form found, with whatever number of bound waters that has. Ions and ligands are crossed to fill series, so many of these species would really precipitate, polymerise or react further, or form too slowly to be seen, and none of that is considered.", "series": ["Reduction of M(IV) with 1 × chloride, at a net charge of 0, to M(II), with a proton for each electron", "Reduction of Sn(IV) with 1 × L, at a net charge of 0, to Sn(II), with a proton for each electron", "Reduction of Sn(IV) with n × chloride, at a net charge of 0, to Sn(II), with a proton for each electron", "Reduction of Sn(IV) with 1 × chloride, at a net charge of q, to Sn(II), with a proton for each electron"], "method": {"solvent": "There are two models of the water, both inside a continuum. The fuller one gives each solute 12 explicit outer waters, beyond any that are bound to its centre. The other has no outer waters. The continuum has no hydrogen bonds, and hydrates small or highly charged ions too weakly, so without outer waters a reaction that neutralises charge is often too favourable by many powers of ten.", "structures": "The learned potential OrbMol-v2, with a cheap continuum and corrections from DFT, searched the number of bound waters, the donors, the protons' places, the shape and the conformation. The lowest forms were then relaxed in B3LYP-D4 by PySCF, in C-PCM water with SMD's radii, with def2-SVP on H to F, def2-TZVP on heavier atoms (less the main groups' f functions), and diffuse functions on N, chalcogens and halogens. They were ranked by their free energy in ωB97M-V, the main method, less 8 kJ/mol for each bound water, which is our estimate of its gain from outer waters. The lowest was given outer waters, as were any close second and any likely form with one or two more bound waters, which may last only among outer ones. The lowest of those was then taken, by that method and the potential's vibrations, or by DFT's own where those were in doubt. It's used in every method. The model with no outer waters uses the form from which that cluster was begun, which needn't be its own lowest. Except under its clusters, a species is described below as it is with no outer waters.", "outer_waters": "The learned potential searched about 250 arrangements of the outer waters on that form, and B3LYP-D4 relaxed the whole of the likeliest cluster in which the solute keeps its protons and ligands. Its vibrations are from one-sided differences of DFT's forces, less the potential's estimate of their anharmonic error. A solute X has the chemical potential of X(H₂O)₁₂, less that of (H₂O)₁₂ at a twelfth of the liquid's concentration. One minimum so stands for the liquid's many arrangements. Bound waters may come off as it relaxes, which leaves more than 12 outer ones, and those further ones are subtracted at water's own chemical potential. The solute's conformation isn't searched again among the waters, so it may keep an inner hydrogen bond that they would really open. A free ligand, or an ion with only water's ligands, usually has the mean of two or three independent searches. Any CCSD(T) value with outer waters is ωB97M-V's, plus what CCSD(T) changes in the reaction without them, in which each proton is for this counted as H₃O⁺ less H₂O. There is none if a species has another form among the waters.", "free_energies": "All methods share the terms for nuclear motion: a rigid rotor with B3LYP-D4's unscaled harmonic vibrations, from differences of its forces, with Grimme's free-rotor entropy for modes under about 100 cm⁻¹. Small imaginary wavenumbers, which waters' nearly free turns often give, count as real. The terms include the spin's multiplicity and the symmetry number, which for a complex and its clusters is that of its donors on the nearest ideal polyhedron, halved if it's chiral and its ligand isn't. A linear complex has the whole molecule's, if that is larger. Other forms, conformers and orbital degeneracy aren't counted. Solutes are at 1 mol/L, and water is the pure liquid.", "energies": "Final energies are single points by PySCF, in the def2-TZVPD basis with density fitting, in SMD's continuum of water at 25 °C, with SMD18's radii for Br and I and at least 2 Å for each metal. Elements past Kr have def2's scalar-relativistic core potentials, and there is no other relativity, no spin–orbit coupling and no counterpoise correction. The second continuum is C-PCM, with 1.2 times the van der Waals radii (1.32 Å for H, and at least 2.4 Å for metals) and no surface tensions. The values in a vacuum are on the same structures. There most ions with two or more negative charges don't bind their last electrons, which only the basis holds in. CCSD(T) is a composite estimate of its basis limit in a vacuum, with ωB97M-V's solvation energy added: Hartree–Fock in quadruple zeta, MP2's correlation extrapolated from triple and quadruple zeta (both by PySCF), and Psi4's DLPNO-CCSD(T) less its local MP2 in triple zeta, with its normal cut-offs, but for a tight one on pairs and looser ones on triples. The bases are jun-cc-pV(n+d)Z for H, B to F and Al to Cl, cc-pwCVnZ for the d block, and aug-cc-pwCVnZ less its highest diffuse shell for the heavier p block, with core potentials from Cu on. The d block's outer cores and the heavier p block's d shells are correlated, and other cores are frozen. On 14 small reactions of ours, the local approximation was 0.014 eV (0.6% of their mean size) from canonical CCSD(T) on average, and at most 0.04 eV (3%), and bound every complex a little too weakly.", "water": "With outer waters, a water molecule's chemical potential is the step from (H₂O)₁₂ to (H₂O)₁₃, by the means of about 16 searches of each. Without them, it's that of one molecule in the continuum, at 55.34 mol/L.", "electrons": "The electron is at the standard hydrogen electrode, with H₂ gas at 1 bar calculated in the same method.", "properties": "Charges, spins and Wiberg's bond orders are of ωB97M-V's orbitals in SMD, in intrinsic atomic orbitals that are built on the free atoms' Hartree–Fock orbitals. The frontier levels are that calculation's too, where the lowest empty one is often a diffuse state, and the dipole is about the centre of mass.", "tests": "Of 464 species that were searched again with twice the starts, 13 came out over 14 kJ/mol lower with outer waters, which is 2.5 powers of ten in a constant, and 13 as much higher. The largest fall was 25 kJ/mol. Of 925 searches of outer waters on ions that had several, 1 ended over 25 kJ/mol above their middle one, or the lower of two. Such a stray is left out, but wouldn't be noticed in a complex with a ligand, which nearly always has only one. In 189 reactions with no outer waters, ωB97M-V/def2-QZVPPD was 2.9 kJ/mol from the main method on average (4.2% of their free energies' mean size). In 189 reactions with no outer waters, ωB97M-V by Psi4 was 0.9 kJ/mol from the main method on average (1.3% of their free energies' mean size).", "runs": "The runs below include those on rival forms, whose warnings needn't apply to the forms that are used."}, "results": [{"model": "with 12 outer waters", "equation": "[SnCl(OH)₃(H₂O)₂] + 2 H⁺ + 2 e⁻ ⇌ [SnCl(OH)(H₂O)₂] + 2 H₂O", "known_error": "Against 76 potentials that were measured, or follow from measured constants, ωB97M-V's values with 12 outer waters were 0.20 V off on average (34% of their mean size), with a mean error of +0.12. The other methods' average misses were: PBE0-D3(BJ) 0.19, r²SCAN-D4 0.31, CCSD(T) 0.08 (on 12). Between like-charged cases that differ only in the ion or the ligand, the 104 changes were off by 35% of their measured mean size, and 96% of the 83 of 0.2 V or more had the right sign. Within one oxidation state, the 46 changes were off by 14% of their measured mean size, and 100% of the 35 of 0.2 V or more had the right sign. The check of ωB97M-V, whose marks were 0.3 V, 50% and 85%, was passed. For the 4 with this case's charges, the mean error was +0.08. For the 4 with this ion, the mean error was −0.08. For the 6 with this ligand, the mean error was +0.02, with a standard deviation of 0.19.", "scatter": "Independent searches of one solute's outer waters scatter by about 6 kJ/mol, which here is a standard deviation of about 0.04 in the value.", "standard potential against the hydrogen electrode, in V": {"ωB97M-V": 0.11, "PBE0-D3(BJ)": 0.18, "r²SCAN-D4": 0.01, "CCSD(T)": 0.07}, "agreement": "The 4 methods agree in sign, and span 0.17, or 155% of ωB97M-V's value. They share the structures and the model of the water, whose errors aren't in that spread."}, {"model": "with no outer waters", "equation": "[SnCl(OH)₃(H₂O)₂] + 2 H⁺ + 2 e⁻ ⇌ [SnCl(OH)(H₂O)₂] + 2 H₂O", "known_error": "Against 76 potentials that were measured, or follow from measured constants, ωB97M-V's values with no outer waters were 0.47 V off on average (83% of their mean size), with a mean error of +0.43. The other methods' average misses were: PBE0-D3(BJ) 0.36, r²SCAN-D4 0.27, LC-ωPBE-D3(BJ) 0.44, CCSD(T) 0.29 (on 12). Between like-charged cases that differ only in the ion or the ligand, the 104 changes were off by 29% of their measured mean size, and 99% of the 83 of 0.2 V or more had the right sign. Within one oxidation state, the 46 changes were off by 18% of their measured mean size, and 100% of the 35 of 0.2 V or more had the right sign. The check of ωB97M-V, whose marks were 0.3 V, 50% and 85%, was missed. For the 4 with this case's charges, the mean error was +0.25. For the 4 with this ion, the mean error was +0.70. For the 6 with this ligand, the mean error was +0.51, with a standard deviation of 0.38.", "standard potential against the hydrogen electrode, in V": {"ωB97M-V": 0.33, "PBE0-D3(BJ)": 0.4, "r²SCAN-D4": 0.23, "LC-ωPBE-D3(BJ)": 0.23, "CCSD(T)": 0.29}, "agreement": "The 5 methods agree in sign, and span 0.17, or 52% of ωB97M-V's value. They share the structures and the model of the water, whose errors aren't in that spread.", "in_another_continuum": {"ωB97M-V in C-PCM": 0.33}}], "change_per_unit_of_pH_V": -0.059, "free_energy's_parts_kJ_per_mol, with H₂ as the reductant": {"ωB97M-V energy in a vacuum": -32.4, "ωB97M-V SMD solvation": -20.6, "B3LYP-D4 nuclear motion, with spin and symmetry": -10.1, "total with no outer waters": -63.1, "ωB97M-V change to the model with outer waters": 42.4, "total with 12 outer waters": -20.7}, "species": [{"species": "[SnCl(OH)₃(H₂O)₂]", "spin": "singlet", "coordination_number": 6, "shape": "distorted octahedral", "opposite_each_other": ["Cl and H₂O", "H₂O and OH", "OH and OH"], "bonds_to_the_centre": [{"donor": "Cl", "B3LYP-D4_lengths_Å": [2.44], "ωB97M-V_bond_orders": [0.65]}, {"donor": "OH", "B3LYP-D4_lengths_Å": [2.016, 2.018, 2.028], "ωB97M-V_bond_orders": [0.61, 0.61, 0.6]}, {"donor": "H₂O", "B3LYP-D4_lengths_Å": [2.265, 2.3], "ωB97M-V_bond_orders": [0.28, 0.26]}], "ωB97M-V_charges_e": {"Sn": 1.84, "Cl": -0.52, "H₂O, on average": 0.18, "OH, on average": -0.56}, "most_positive_proton": {"on": "O", "ωB97M-V_charge_e": 0.443, "B3LYP-D4_bond_length_Å": 0.973}, "ωB97M-V_levels_eV": {"highest filled": -10.717, "lowest empty": 0.124}, "ωB97M-V_dipole_D": 9.71, "ωB97M-V_SMD_solvation_energy_kJ_per_mol": -152.3, "CCSD_T1_diagnostic": 0.0134, "B3LYP-D4_zero_point_energy_kJ_per_mol": 232.4, "symmetry_number": 1, "searched": {"relaxations by the learned potential": 264, "constitutions ranked by DFT": 7, "forms that DFT began to relax": 6}, "other_forms": [{"form": "[SnCl(OH)₃(H₂O)]", "spin": "singlet", "shape": "trigonal bipyramidal", "donors": {"Cl": 1, "H₂O": 1, "OH": 3}, "free_energy_above_it_with_no_outer_waters_kJ_per_mol": {"ωB97M-V": 4.6, "PBE0-D3(BJ)": -0.6, "r²SCAN-D4": 7.8, "LC-ωPBE-D3(BJ)": 0.4}}], "B3LYP-D4_harmonic_wavenumbers_cm⁻¹": "33i 36 98 109 111 132 149 160 162 174 182 192 200 209 269 284 307 466 480 521 543 574 646 670 843 872 893 1562 1572 3724 3728 3779 3783 3788 3802 3803", "B3LYP-D4_atoms_Å": "Sn 0.000 0.000 0.000; Cl 0.848 -1.396 -1.813; O -0.591 1.407 1.673; O 2.093 0.024 0.954; O -1.956 0.083 -0.527; O -0.163 -1.436 1.406; O 0.630 1.756 -0.770; H 1.021 1.621 -1.648; H -0.475 1.052 2.572; H 2.506 0.905 0.944; H -1.042 -1.842 1.339; H -2.116 -0.389 -1.359; H 2.135 -0.287 1.875; H -0.155 2.277 1.664", "its_clusters_with_outer_waters": [{"hydrogen_bonds_given_to_the_outer_waters": 5, "hydrogen_bonds_taken_from_them": 6, "ωB97M-V_charge_on_them_e": 0.0, "B3LYP-D4_bonds_to_the_centre_Å": {"Cl": [2.453], "OH": [2.042, 2.056, 2.058], "H₂O": [2.173, 2.183]}, "ωB97M-V_chemical_potential_less_that_with_no_outer_waters_kJ_per_mol": -21.4}], "the_first_cluster's_B3LYP-D4_atoms_Å": "Sn 0.000 0.000 0.000; Cl 0.964 -1.625 -1.565; O -0.746 1.466 1.419; O 1.802 -0.020 1.233; O -1.856 0.100 -0.885; O -0.610 -1.454 1.319; O 0.802 1.595 -0.993; H 0.778 1.447 -1.972; H -0.999 1.046 2.291; H 2.392 0.752 1.022; H -1.398 -1.896 0.961; H -1.871 -0.366 -1.736; H 1.638 0.018 2.239; H -0.126 2.236 1.620; O -4.096 0.150 3.153; H -4.366 1.080 3.126; H -4.077 -0.140 2.204; O 2.941 2.274 0.425; H 3.806 2.403 0.010; H 2.280 2.140 -0.306; O -2.658 2.638 -1.538; H -1.943 3.222 -1.205; H -2.382 1.732 -1.250; O 0.619 1.246 -3.710; H 0.531 0.289 -3.835; H -0.277 1.619 -3.911; O 0.819 3.557 1.801; H 0.447 3.991 1.000; H 1.696 3.242 1.500; O -1.389 -0.050 3.516; H -1.188 -0.742 2.839; H -2.375 0.033 3.510; O -1.808 2.441 -4.127; H -2.460 1.935 -4.634; H -2.190 2.518 -3.213; O 1.440 0.085 3.805; H 0.473 0.143 3.935; H 1.687 -0.825 4.110; O -3.937 -0.796 0.602; H -3.183 -0.456 0.052; H -4.731 -0.647 0.067; O -0.335 4.007 -0.683; H 0.028 4.615 -1.344; H 0.114 3.131 -0.848; O 2.169 -2.477 4.367; H 1.802 -2.871 3.533; H 1.689 -2.914 5.087; O 1.132 -3.392 2.021; H 1.808 -3.442 1.329; H 0.509 -2.677 1.722"}, {"species": "[SnCl(OH)(H₂O)₂]", "spin": "singlet", "coordination_number": 4, "shape": "seesaw", "opposite_each_other": ["H₂O and H₂O"], "bonds_to_the_centre": [{"donor": "Cl", "B3LYP-D4_lengths_Å": [2.535], "ωB97M-V_bond_orders": [0.67]}, {"donor": "OH", "B3LYP-D4_lengths_Å": [2.09], "ωB97M-V_bond_orders": [0.63]}, {"donor": "H₂O", "B3LYP-D4_lengths_Å": [2.596, 2.601], "ωB97M-V_bond_orders": [0.2, 0.19]}], "ωB97M-V_charges_e": {"Sn": 1.0, "Cl": -0.59, "OH": -0.62, "H₂O, on average": 0.1}, "most_positive_proton": {"on": "O", "ωB97M-V_charge_e": 0.424, "B3LYP-D4_bond_length_Å": 0.972}, "ωB97M-V_levels_eV": {"highest filled": -8.974, "lowest empty": 0.716}, "ωB97M-V_dipole_D": 8.83, "ωB97M-V_SMD_solvation_energy_kJ_per_mol": -111.3, "CCSD_T1_diagnostic": 0.014, "B3LYP-D4_zero_point_energy_kJ_per_mol": 157.4, "symmetry_number": 1, "searched": {"relaxations by the learned potential": 264, "constitutions ranked by DFT": 7, "forms that DFT began to relax": 8}, "other_forms": [{"form": "[SnCl(OH)(H₂O)]", "spin": "singlet", "shape": "trigonal pyramidal", "donors": {"Cl": 1, "H₂O": 1, "OH": 1}, "free_energy_above_it_with_no_outer_waters_kJ_per_mol": {"ωB97M-V": -5.8, "PBE0-D3(BJ)": -7.1, "r²SCAN-D4": -4.9, "LC-ωPBE-D3(BJ)": -8.2}}, {"form": "[SnCl(OH)]", "spin": "singlet", "shape": "bent", "donors": {"Cl": 1, "OH": 1}, "free_energy_above_it_with_no_outer_waters_kJ_per_mol": {"ωB97M-V": 11.1, "PBE0-D3(BJ)": 7.9, "r²SCAN-D4": 16.1, "LC-ωPBE-D3(BJ)": 7.3}}], "B3LYP-D4_harmonic_wavenumbers_cm⁻¹": "80i 54 70 90 110 122 138 154 169 192 241 368 371 440 450 457 744 1573 1580 3743 3744 3778 3822 3822", "B3LYP-D4_atoms_Å": "Sn 0.000 0.000 0.000; Cl -1.482 -0.886 -1.856; O -1.314 1.602 0.272; O 1.014 1.410 -1.929; O -1.628 -1.339 1.524; H -1.001 2.178 0.988; H 1.591 2.108 -1.576; H 0.330 1.885 -2.430; H -2.544 -1.029 1.433; H -1.411 -1.192 2.460", "forms_compared_with_outer_waters": {"about": "Each is from its own search, and as DFT left it. Their free energies are by ωB97M-V and the learned potential's vibrations, and are unsure by about 10 kJ/mol. ", "forms": [{"form": "[SnCl(OH)(H₂O)₂]", "spin": "singlet", "shape": "seesaw", "donors": {"Cl": 1, "OH": 1, "H₂O": 2}, "free_energy_kJ_per_mol": 0}, {"form": "[SnCl(OH)(H₂O)]", "spin": "singlet", "shape": "trigonal pyramidal", "donors": {"Cl": 1, "H₂O": 1, "OH": 1}, "free_energy_kJ_per_mol": 2}]}, "its_clusters_with_outer_waters": [{"hydrogen_bonds_given_to_the_outer_waters": 5, "hydrogen_bonds_taken_from_them": 6, "ωB97M-V_charge_on_them_e": -0.01, "B3LYP-D4_bonds_to_the_centre_Å": {"Cl": [3.035], "OH": [2.106], "H₂O": [2.415, 2.436]}, "ωB97M-V_chemical_potential_less_that_with_no_outer_waters_kJ_per_mol": 3.0}], "the_first_cluster's_B3LYP-D4_atoms_Å": "Sn 0.000 0.000 0.000; Cl -0.116 0.303 -3.018; O 1.941 0.816 0.033; O 0.324 0.318 2.393; O 1.743 -2.319 0.139; O -0.701 2.309 0.089; H 2.418 0.779 -0.819; H -0.472 -0.028 2.871; H 0.364 1.285 2.592; H 1.489 -3.179 0.506; H 2.445 -1.960 0.731; H -0.499 2.681 0.982; H -1.689 2.373 -0.050; O -3.310 2.352 -0.469; H -3.874 2.066 0.266; H -3.347 1.613 -1.128; O 3.905 0.586 -2.204; H 4.552 0.517 -1.461; H 3.495 -0.303 -2.313; O 2.177 2.516 -3.159; H 1.410 1.910 -3.235; H 2.877 1.931 -2.786; O 1.052 4.163 -1.244; H 1.489 3.615 -1.941; H 0.353 3.577 -0.887; O 5.302 3.199 0.624; H 5.690 3.467 1.471; H 4.322 3.276 0.752; O 2.582 3.249 0.891; H 2.161 3.763 0.162; H 2.372 2.308 0.617; O 3.572 -0.716 1.443; H 3.493 -0.562 2.396; H 2.946 -0.066 1.007; O 2.383 -1.733 -2.517; H 1.595 -1.216 -2.782; H 2.177 -2.024 -1.600; O 5.623 0.519 -0.028; H 5.559 1.466 0.244; H 5.019 0.047 0.586; O -1.881 -0.739 3.599; H -2.694 -0.429 3.168; H -1.996 -0.504 4.533; O 0.408 3.042 2.484; H 0.249 3.705 3.172; H 1.269 3.271 2.045; O -3.228 0.373 -2.356; H -2.278 0.305 -2.598; H -3.453 -0.501 -2.001"}], "run_times": ["a search by a learned potential (OrbMol-v2, with a cheap continuum), with single points by B3LYP-D4 in C-PCM water in PySCF, 3 runs (3 to 17 atoms): 18 to 113 s each on 8 vCPUs (AMD EPYC, Intel Xeon).", "relaxation of the likeliest forms by B3LYP-D4 in C-PCM water, in PySCF, 2 runs (13 to 14 atoms): 213 to 332 s each on 8 vCPUs (AMD EPYC).", "a search by a learned potential (OrbMol-v2, with a cheap continuum), with single points and forces by B3LYP-D4 in C-PCM water in PySCF, 2 runs (13 to 14 atoms): 94 to 113 s each on 8 vCPUs (AMD EPYC, Intel Xeon).", "relaxation of the likeliest forms by B3LYP-D4 in C-PCM water, in PySCF, 2 runs (3 to 10 atoms): 17 to 259 s each on 4 vCPUs (AMD EPYC, Intel Xeon).", "vibrations by B3LYP-D4 in C-PCM water, in PySCF, 6 runs (2 to 11 atoms): 5 to 323 s each on 4 vCPUs (AMD EPYC, Intel Xeon).", "def2-TZVPD single points in PySCF, in four functionals in SMD water, and in ωB97M-V also in C-PCM and a vacuum, 9 runs (2 to 14 atoms): 5 to 237 s each on 4 vCPUs (AMD EPYC, Intel Xeon).", "vibrations by B3LYP-D4 in C-PCM water, in PySCF (14 atoms): 145 s on 16 vCPUs (AMD EPYC).", "a search of outer waters by a learned potential (OrbMol-v2, with a cheap continuum), 4 runs (43 to 50 atoms): 377 to 1,193 s each on 32 vCPUs (AMD EPYC, Intel Xeon).", "relaxation with outer waters by B3LYP-D4 in C-PCM water, in PySCF, 4 runs (43 to 50 atoms): 330 to 807 s each on 16 vCPUs (AMD EPYC, Intel Xeon).", "vibrations with outer waters by B3LYP-D4 in C-PCM water, in PySCF, 4 runs (49 to 50 atoms): 1,334 to 1,699 s each on 32 vCPUs (AMD EPYC, Intel Xeon).", "def2-TZVPD single points in PySCF, in three functionals in SMD water, 4 runs (43 to 50 atoms): 624 to 1,249 s each on 16 vCPUs (AMD EPYC).", "a search for forms with more bound waters by a learned potential (OrbMol-v2, with a cheap continuum), with single points by B3LYP-D4 in C-PCM water in PySCF (13 atoms): 29 s on 8 vCPUs (Intel Xeon).", "relaxation by B3LYP-D4 in C-PCM water, in PySCF (2 atoms): 17 s on 4 vCPUs (AMD EPYC)."]}